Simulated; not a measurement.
{"series": "V through openings in monolayer 1H-WS₂", "what_changes": "the opening", "about": "These values are gathered from the members' own records, and the series may have further members that aren't given here. A pair of members is compared in the methods that have both. The methods disagree on it if two put it in opposite orders, each by more than any stated margin, and it's otherwise too close to tell if one is within that margin. Signs are counted likewise. A percentage is null where the mean size is within the margin. Agreement between methods doesn't show that they're right.", "quantities": [{"quantity": "the barrier for one neutral atom to pass through, from where it lands on the upper face (0 where it falls into the opening; a low one can hide a deep trap, as it leaves out the energy to get away), in eV", "methods_and_checks": ["Plane-wave PAW DFT in our DFT code, on a neutral, free-standing sheet. r²SCAN+rVV10 (in TaS₂ and NbS₂, rev-vdW-DF2) relaxed the minima and paths, which the learned potential PET-MAD-S 1.6 proposed, and the other functionals are single points at its structures. The barriers are unchecked, as we found no measured one for a metal's passage through a known opening. Against related measurements, mostly on supported sheets or bulk crystals, r²SCAN+rVV10 missed two of our marks. Taking a top under the free atom's energy plus 0.3 eV as passable, it gave 4 of 5 reported outcomes (3 of them inferred with DFT's help), but not the only one that was blocked, Au at bilayer silica. For K on graphene it gave a binding 46% (0.46 eV) stronger, and a height just over 7% lower, than those on graphite, against marks of 25% and 7%. It met our marks on 6 bond lengths in graphene's holes (1.2% off on average; 4 are EXAFS fits of N-doped carbon powders) and on adatoms' sites and magnetism (5 of 6 right, but not Co's site). The search can miss a lower path or minimum. A second one, with other random starts and twice the effort, moved 5 of 58 random cases' barriers by over 0.1 eV: one down by 0.4 eV (53%), and four up by 8 to 14%. Another learned potential led DFT to a barrier over 0.1 eV lower in 2 of 27 (by 4 to 5%), and to such a deeper minimum in 1 of 28 (by 7% of its binding). Cells about twice as large moved 10 barriers by 0.05 eV on average (1.5% of their mean, but 45% of the smallest), and their binding energies by up to 7%, though the cases that depend most on the k-mesh weren't among them. In 4 cases VASP, on the same structures, differed by up to 0.02 eV in the barrier (at most 8%) and up to 0.13 eV in the binding energy (29% of that one)."], "members": [{"member": "O in place of one S of the upper face", "note": "In r²SCAN+rVV10 the cell's moment is 3 μB at the upper landing and 1 at the top, so the barrier assumes that the spin changes freely on the way.", "r²SCAN+rVV10": 3.47, "HSE06+rVV10": 3.96, "rev-vdW-DF2": 3.07, "RPBE": 3.34}, {"member": "no defect", "note": "In r²SCAN+rVV10 the cell's moment is 5 μB at the upper landing and 1 at the top, so the barrier assumes that the spin changes freely on the way.", "r²SCAN+rVV10": 3.14, "HSE06+rVV10": 3.25, "rev-vdW-DF2": 2.79, "RPBE": 3.17}, {"member": "one S vacancy in the upper face", "note": "On the way from below the atom meets a trap, out of which it has to climb about 2.9 eV in r²SCAN+rVV10, more than the barrier from that side.", "r²SCAN+rVV10": 4.37, "HSE06+rVV10": 4.69, "rev-vdW-DF2": 4.04, "RPBE": 4.41}, {"member": "one W vacancy", "note": "A trap lies on the path, out of which the atom has to climb about 6.0 eV in r²SCAN+rVV10, more than the barrier from above. A negative barrier means that those single points put the top's structure under the landing's, so that they show no barrier at that structure. In r²SCAN+rVV10 the opening holds the atom 9.9 eV more tightly than the perfect sheet does, so getting away costs more than passing.", "r²SCAN+rVV10": 0.01, "HSE06+rVV10": 0.0, "rev-vdW-DF2": -0.05, "RPBE": -0.02}, {"member": "two S vacancies, one in each face and as close as they can be", "r²SCAN+rVV10": 3.28, "HSE06+rVV10": 3.62, "rev-vdW-DF2": 2.96, "RPBE": 3.33}, {"member": "two neighbouring S vacancies in the upper face", "r²SCAN+rVV10": 3.25, "HSE06+rVV10": 3.62, "rev-vdW-DF2": 2.95, "RPBE": 3.29}, {"member": "a vacancy of one W and three of its S neighbours (cut from the upper face)", "note": "From above the atom relaxes as far as it does from below, so no barrier was found on the way in. What holds it back is the depth of its minimum. From below, another drop stopped further out, at a height of -2.5 Å and 3.5 eV higher in r²SCAN+rVV10, and the hop in from there wasn't climbed. In r²SCAN+rVV10 the opening holds the atom 4.5 eV more tightly than the perfect sheet does, so getting away costs more than passing.", "r²SCAN+rVV10": 0.0}, {"member": "two neighbouring empty S columns", "note": "In r²SCAN+rVV10 the opening holds the atom 2.1 eV more tightly than the perfect sheet does, so getting away costs more than passing.", "r²SCAN+rVV10": 1.94, "HSE06+rVV10": 2.14, "rev-vdW-DF2": 1.87, "RPBE": 2.17}, {"member": "a vacancy of one W and all its six S neighbours", "note": "From above the atom relaxes as far as it does from below, so no barrier was found on the way in. What holds it back is the depth of its minimum. In r²SCAN+rVV10 the opening holds the atom 4.8 eV more tightly than the perfect sheet does, so getting away costs more than passing. ", "r²SCAN+rVV10": 0.0}], "agreement": {"margin": 0.1, "all methods": {"on_each_member's_sign": {"agree": 6, "disagree": 0, "too_close_to_tell": 1}, "on_each_pair's_order": {"agree": 18, "disagree": 0, "too_close_to_tell": 3}}, "HSE06+rVV10 against r²SCAN+rVV10": {"on_each_member's_sign": {"agree": 6, "disagree": 0, "too_close_to_tell": 1}, "on_each_pair's_order": {"agree": 20, "disagree": 0, "too_close_to_tell": 1}, "mean_difference": 0.26, "mean_absolute_difference_as_percent_of_the_mean_size": 9.5, "mean_absolute_difference_in_changes_between_members_as_percent_of_their_mean_size": 13.3}, "rev-vdW-DF2 against r²SCAN+rVV10": {"on_each_member's_sign": {"agree": 6, "disagree": 0, "too_close_to_tell": 1}, "on_each_pair's_order": {"agree": 20, "disagree": 0, "too_close_to_tell": 1}, "mean_difference": -0.261, "mean_absolute_difference_as_percent_of_the_mean_size": 9.4, "mean_absolute_difference_in_changes_between_members_as_percent_of_their_mean_size": 9.9}, "RPBE against r²SCAN+rVV10": {"on_each_member's_sign": {"agree": 6, "disagree": 0, "too_close_to_tell": 1}, "on_each_pair's_order": {"agree": 18, "disagree": 0, "too_close_to_tell": 3}, "mean_difference": 0.0329, "mean_absolute_difference_as_percent_of_the_mean_size": 2.8, "mean_absolute_difference_in_changes_between_members_as_percent_of_their_mean_size": 7.7}}}, {"quantity": "the atom's binding energy in the deepest minimum that was found at the opening with the sheet's atoms in their places, from the free atom (positive where it binds), in eV", "methods_and_checks": ["Plane-wave PAW DFT in our DFT code, on a neutral, free-standing sheet. r²SCAN+rVV10 (in TaS₂ and NbS₂, rev-vdW-DF2) relaxed the minima and paths, which the learned potential PET-MAD-S 1.6 proposed, and the other functionals are single points at its structures. The barriers are unchecked, as we found no measured one for a metal's passage through a known opening. Against related measurements, mostly on supported sheets or bulk crystals, r²SCAN+rVV10 missed two of our marks. Taking a top under the free atom's energy plus 0.3 eV as passable, it gave 4 of 5 reported outcomes (3 of them inferred with DFT's help), but not the only one that was blocked, Au at bilayer silica. For K on graphene it gave a binding 46% (0.46 eV) stronger, and a height just over 7% lower, than those on graphite, against marks of 25% and 7%. It met our marks on 6 bond lengths in graphene's holes (1.2% off on average; 4 are EXAFS fits of N-doped carbon powders) and on adatoms' sites and magnetism (5 of 6 right, but not Co's site). The search can miss a lower path or minimum. A second one, with other random starts and twice the effort, moved 5 of 58 random cases' barriers by over 0.1 eV: one down by 0.4 eV (53%), and four up by 8 to 14%. Another learned potential led DFT to a barrier over 0.1 eV lower in 2 of 27 (by 4 to 5%), and to such a deeper minimum in 1 of 28 (by 7% of its binding). Cells about twice as large moved 10 barriers by 0.05 eV on average (1.5% of their mean, but 45% of the smallest), and their binding energies by up to 7%, though the cases that depend most on the k-mesh weren't among them. In 4 cases VASP, on the same structures, differed by up to 0.02 eV in the barrier (at most 8%) and up to 0.13 eV in the binding energy (29% of that one)."], "members": [{"member": "O in place of one S of the upper face", "r²SCAN+rVV10": 2.12, "HSE06+rVV10": 2.05, "rev-vdW-DF2": 2.32, "RPBE": 1.55}, {"member": "no defect", "note": "In r²SCAN+rVV10 a minimum with an atom of the sheet out of its place lies 0.05 eV deeper.", "r²SCAN+rVV10": 1.94, "HSE06+rVV10": 1.52, "rev-vdW-DF2": 2.2, "RPBE": 1.55}, {"member": "one S vacancy in the upper face", "r²SCAN+rVV10": 3.84, "HSE06+rVV10": 3.64, "rev-vdW-DF2": 4.09, "RPBE": 3.34}, {"member": "one W vacancy", "r²SCAN+rVV10": 11.83, "HSE06+rVV10": 11.63, "rev-vdW-DF2": 12.08, "RPBE": 11.13}, {"member": "two S vacancies, one in each face and as close as they can be", "r²SCAN+rVV10": 3.5, "HSE06+rVV10": 3.3, "rev-vdW-DF2": 3.79, "RPBE": 3.04}, {"member": "two neighbouring S vacancies in the upper face", "r²SCAN+rVV10": 4.02, "HSE06+rVV10": 3.72, "rev-vdW-DF2": 4.35, "RPBE": 3.62}, {"member": "a vacancy of one W and three of its S neighbours (cut from the upper face)", "r²SCAN+rVV10": 6.49, "HSE06+rVV10": 5.92, "rev-vdW-DF2": 7.07, "RPBE": 6.4}, {"member": "two neighbouring empty S columns", "note": "In r²SCAN+rVV10 a minimum with an atom of the sheet out of its place lies 0.26 eV deeper.", "r²SCAN+rVV10": 4.09, "HSE06+rVV10": 3.76, "rev-vdW-DF2": 4.54, "RPBE": 3.71}, {"member": "a vacancy of one W and all its six S neighbours", "r²SCAN+rVV10": 6.74, "HSE06+rVV10": 6.46, "rev-vdW-DF2": 6.91, "RPBE": 6.42}], "agreement": {"margin": 0.1, "all methods": {"on_each_member's_sign": {"agree": 9, "disagree": 0}, "on_each_pair's_order": {"agree": 32, "disagree": 1, "too_close_to_tell": 3}}, "HSE06+rVV10 against r²SCAN+rVV10": {"on_each_member's_sign": {"agree": 9, "disagree": 0}, "on_each_pair's_order": {"agree": 34, "disagree": 0, "too_close_to_tell": 2}, "mean_difference": -0.286, "mean_absolute_difference_as_percent_of_the_mean_size": 5.8, "mean_absolute_difference_in_changes_between_members_as_percent_of_their_mean_size": 5.1}, "rev-vdW-DF2 against r²SCAN+rVV10": {"on_each_member's_sign": {"agree": 9, "disagree": 0}, "on_each_pair's_order": {"agree": 34, "disagree": 1, "too_close_to_tell": 1}, "mean_difference": 0.309, "mean_absolute_difference_as_percent_of_the_mean_size": 6.2, "mean_absolute_difference_in_changes_between_members_as_percent_of_their_mean_size": 4.3}, "RPBE against r²SCAN+rVV10": {"on_each_member's_sign": {"agree": 9, "disagree": 0}, "on_each_pair's_order": {"agree": 33, "disagree": 0, "too_close_to_tell": 3}, "mean_difference": -0.423, "mean_absolute_difference_as_percent_of_the_mean_size": 8.5, "mean_absolute_difference_in_changes_between_members_as_percent_of_their_mean_size": 5.9}}}]}